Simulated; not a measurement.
{"step": "H2* → 2 H*", "covered_by": "Cl*, 10 in the cell, or 8.6 a nm²", "face": "Al₃Sc(111)", "about": "Part of a network of reactions for the thermal atomic layer deposition of Al3Sc on itself. The slab was cut from the crystal at rev-vdW-DF2's lattice (a = 4.094 Å), and is 7.3 Å thick, with its lowest 50% of atoms held and Al and Sc outermost. In rev-vdW-DF2 it had the lowest surface energy of 9 endings of 5 low-index faces that aren't polar, each in its smallest cell, at chemical potentials midway between those of the film's equilibria with its two neighbouring solids. In rev-vdW-DF2's tests of this slab with Cl, CO and an adatom, a finer k-mesh than the energies' moved an energy of adsorption by up to 0.03 eV (2.3%), a wider cell (where the site was the same) by 0.04 eV (2.8%), and more held layers by 0.11 eV (7.6%), where the percentages are of those energies' mean size.", "method": "Plane-wave PAW DFT in our DFT code. rev-vdW-DF2 made the structures and vibrations, from starts that learned potentials proposed, and r²SCAN+rVV10, optB88-vdW and RPBE are single points on those structures. optB88-vdW is close kin to rev-vdW-DF2, so their agreement shows little. RPBE has no dispersion, so it binds large fragments too weakly, to the slab and to each other. A star marks what is adsorbed. Energies are electronic, with no zero-point energy unless they say so. PET-MAD ran with D3 dispersion. The slab is Al48Sc16, with its lowest 32 atoms held, in a cell of 1.16 nm² by 22.5 Å, with a dipole correction. Its k-mesh is 2×2 shifted for structures and 3×3 shifted for energies, which are extrapolated from a Gaussian smearing of 0.2 eV. Each energy had a search for lower electronic states. rev-vdW-DF2's also tested for a magnet, and the other methods have spin only where it found one. In a bond or a structure the slab's atoms are marked (s) and the layer's (l), and z is from the slab's highest atom under the layer alone. Atoms count as bonded within 1.22 times the sum of their covalent radii plus 0.1 Å, and hollows of different stacking aren't told apart. Wavenumbers are with the slab held still, so by the reduced mass the stretch of a bond to one of its atoms is too low, by up to about half where that atom is much the lighter. The layer is held still too, so the stretch of a heavy atom's bond to one of its light atoms can be several times too low. The layer's copies are spectators, and whatever the equation names is added to them. Every structure has that same count, which stay whole on the slab but are arranged anew, and its energy is taken against the layer alone, as its own search arranged it, which needn't be the lowest way. What is added can squeeze the spectators into the rest of a small cell, which can cost more than on a wide face at this coverage. Only a metal atom that is added, bare or in a complex, may bond to spectators, and not if one of its ligands is their like. Any other bond to one counts as another species, and so as another step. Whether such a layer would form, or last at a process's temperature, isn't tested here. Each reactant and product is at its lowest found, in a cell of its own with the whole layer. But H2* was sought by landing the free molecule, so a lower form may lie behind a barrier. A path may pass through such a form, and the values still count from the given one.", "the_layer_alone_in_rev-vdW-DF2": {"copies_by_their_bonds": {"Cl to 1 Al and 1 Sc": 10}}, "search": "The learned potential PET-MAD began 18 scans and 40 guesses with the bonds half made, tried tops in 176 further arrangements of the spectators, and refined the lowest. DFT tried 3 of its lowest paths, and a lower one may exist. Moves between sites, of the spectators too, are taken to be faster than the step.", "known_errors": ["Against 15 barriers of small molecules on Ru, Rh, Ir and NiAl, derived from measurements (three are those of functionals that match molecular beams, one of them RPBE), the mean absolute error was 0.41 eV (46% of the mean size) in rev-vdW-DF2, 0.50 (55%) in r²SCAN+rVV10, 0.35 (39%) in optB88-vdW and 0.16 (18%) in RPBE. On average rev-vdW-DF2 put the 7 from the gas 0.56 eV (77%) too low, the 5 splittings on the surface 0.29 eV (31%) too low and the 3 recombinations 0.28 eV (22%) too high. In rev-vdW-DF2, 29 differences between them of over 0.2 eV (0.87 on average) were 58% off, and 86% had the right sign. So rev-vdW-DF2 missed our pass mark (0.2 eV and 25%, with differences under 50% off and 85% right in sign). RPBE met it. Trends between faces are barely tested. No measured case had a halogen, a precursor or a large ligand, or was on Mo or a silicide.", "That check is of clean faces. Among spectators only two values were checked, water's binding among O on Ru and CO's barrier to burning among O on Rh (with 0.44 of a layer, against the measured 0.5), and the mean absolute error was 0.18 eV (20% of the mean size) in rev-vdW-DF2, 0.33 (37%) in r²SCAN+rVV10, 0.18 (21%) in optB88-vdW and 0.27 (30%) in RPBE. These are too few for a pass.", "A lower arrangement may exist. A fragment that is no step's reactant has seldom had such a start.", "Of 161 random states and tops on covered faces, a search twice as long from another seed found one lower by over 0.1 eV for 29 (18%), by 1.12 eV at most, and only a higher one for 25. It found one for 1 of the 2 that had none.", "In 14 random cases with no spin in the narrower cells, VASP's r²SCAN+rVV10 gave the saddles' heights over their two ends within 0.008 eV of this program's on average (1.0% of their mean size), and 0.04 eV at worst."], "outcome": "The top is a saddle that was converged on DFT's forces, with a negative curvature along its mode. DFT relaxations from its two sides gave the structures before and after it. Those could stop at 0.05 eV/Å, so either may be a shelf and no true minimum.", "top_above_the_reactants_eV": {"covered": {"rev-vdW-DF2": 0.56, "r²SCAN+rVV10": 0.44, "optB88-vdW": 0.66, "RPBE": 0.9, "range": "0.46 eV, 72% of their mean size (0.22 eV without RPBE)"}, "clean": {"rev-vdW-DF2": 0.46, "r²SCAN+rVV10": 0.43, "optB88-vdW": 0.5, "RPBE": 0.52}}, "top_above_the_free_molecule_eV": {"covered": {"rev-vdW-DF2": 0.5, "r²SCAN+rVV10": 0.39, "optB88-vdW": 0.58, "RPBE": 0.92, "range": "0.53 eV, 89% of their mean size (0.19 eV without RPBE)", "signs": "agree"}, "clean": {"rev-vdW-DF2": 0.19, "r²SCAN+rVV10": 0.13, "optB88-vdW": 0.23, "RPBE": 0.43}}, "top_above_the_products_eV": {"covered": {"rev-vdW-DF2": 1.08, "r²SCAN+rVV10": 1.16, "optB88-vdW": 1.18, "RPBE": 1.16, "range": "0.10 eV, 9% of their mean size (0.10 eV without RPBE)"}, "clean": {"rev-vdW-DF2": 1.05, "r²SCAN+rVV10": 1.14, "optB88-vdW": 1.1, "RPBE": 1.03}}, "reaction_energy_eV": {"covered": {"rev-vdW-DF2": -0.52, "r²SCAN+rVV10": -0.72, "optB88-vdW": -0.51, "RPBE": -0.26, "range": "0.46 eV, 92% of their mean size (0.21 eV without RPBE)", "signs": "agree"}, "clean": {"rev-vdW-DF2": -0.59, "r²SCAN+rVV10": -0.71, "optB88-vdW": -0.6, "RPBE": -0.52}}, "rise_of_the_top_from_the_clean_face_eV": {"rev-vdW-DF2": 0.31, "r²SCAN+rVV10": 0.26, "optB88-vdW": 0.35, "RPBE": 0.49, "range": "0.23 eV, 65% of their mean size (0.09 eV without RPBE)", "signs": "agree"}, "rates": {"about": "By transition-state theory, at kT/h over the highest in free energy of the top and the two sides, with no tunnelling, diffusion or count of equivalent paths. Where two fragments meet, a constant is per site, and is to be multiplied by both coverages. The adsorbate's atoms vibrate harmonically on a rigid slab, with imaginary modes and those under 50 cm⁻¹ raised to that, which understates the entropy of what is loosely bound. They leave out the layer's own vibrations and the entropy of its arrangements.", "°C": [200, 300, 400], "forward": {"rev-vdW-DF2_zero_point_change_to_the_top_eV": -0.02, "rev-vdW-DF2_prefactor_over_the_top_at_300_°C_per_s": "1.3e+10", "log10_rate_constant_per_s": {"rev-vdW-DF2": [4.5, 5.3, 5.9], "r²SCAN+rVV10": [5.8, 6.4, 6.8], "optB88-vdW": [3.4, 4.4, 5.1], "RPBE": [0.8, 2.3, 3.3], "range": [5.0, 4.1, 3.5], "range_without_RPBE": [2.4, 2.0, 1.7]}}, "backward": {"rev-vdW-DF2_zero_point_change_to_the_top_eV": -0.08, "rev-vdW-DF2_prefactor_over_the_top_at_300_°C_per_s": "1.5e+13", "log10_rate_constant_per_s": {"rev-vdW-DF2": [2.4, 4.4, 5.8], "r²SCAN+rVV10": [1.7, 3.7, 5.2], "optB88-vdW": [1.4, 3.5, 5.0], "RPBE": [1.6, 3.7, 5.2], "range": [1.0, 0.9, 0.8], "range_without_RPBE": [1.0, 0.9, 0.8]}}, "from_the_gas": {"about": "Of an ideal gas that is trapped at every collision, and then either leaves or takes this step, on 15 sites a nm². It assumes a free way to where the path begins, which may be a ready hole in the layer, so the real chance may be orders of magnitude lower.", "collisions_per_site_and_s_at_10_Pa": [57000.0, 52000.0, 48000.0], "log10_chance_per_collision_if_the_way_in_is_free": {"rev-vdW-DF2": [-6.9, -6.0, -5.3], "r²SCAN+rVV10": [-5.7, -5.0, -4.5], "optB88-vdW": [-7.8, -6.7, -6.0], "RPBE": [-11.4, -9.7, -8.5], "range": [5.7, 4.7, 4.0], "range_without_RPBE": [2.1, 1.7, 1.5]}}}, "in_rev-vdW-DF2": {"apart": {"H2*": "it lies clear of the slab", "H*": "H to 1 Al and 1 Sc"}, "along_the_path": {"before": {"eV_against_the_top_on_the_structures_mesh": -0.41, "parting_H1–H2_Å": 0.78, "bonded": "H to 1 Sc (×2)"}, "top": {"eV_against_the_top_on_the_structures_mesh": 0.0, "parting_H1–H2_Å": 1.15, "bonded": "H to 1 Sc (×2)"}, "after": {"eV_against_the_top_on_the_structures_mesh": -0.88, "parting_H1–H2_Å": 2.78, "bonded": "H to 1 Al and 1 Sc (×2)"}}, "at_the_top": {"bonds_to_the_slab_Å": {"H1–Sc(s)": [1.91], "H2–Sc(s)": [1.94]}, "bader_charge_e": -0.72, "bader_charges_e": {"H1": -0.34, "H2": -0.38}, "work_function_eV": {"the_layer_alone": 5.18, "with_it": 5.17}, "wavenumbers_cm-1": "1203i 314 692 789 1257 1482", "to_the_nearest_spectators_Å": ["H1–Cl(l) 2.72", "H1–Cl(l) 2.99", "H1–Cl(l) 3.80"], "structure_Å": "H1 0.00 0.00 1.13; H2 -0.08 -1.14 1.05; Sc(s) -1.24 -0.34 -0.29; Cl(l) 2.61 -0.35 1.82; Cl(l) -2.92 -0.29 1.70; Cl(l) 2.37 2.89 1.75"}}, "notes": ["H2* is bound differently on the clean face (H to 1 Sc (×2)), so the two faces' values are of unlike states."], "run_times": ["a search for a fragment's layers with the learned potential PET-MAD (80 atoms): 886 s on 16 vCPUs (AMD EPYC).", "anneals by molecular dynamics, and relaxations with a learned potential, and not DFT (74 atoms): 28 s on one shared H100.", "relaxations with a learned potential, and not DFT (74 atoms): 1 s on one shared H100.", "rev-vdW-DF2 relaxation of a slab in our DFT code, 4 runs (74 atoms): 23 to 51 s each on 16 vCPUs (AMD EPYC).", "rev-vdW-DF2 single point on a slab in our DFT code, with a search for lower electronic states, 3 runs (74 to 76 atoms): 15 to 322 s each on 16 vCPUs (AMD EPYC, Intel Xeon).", "a search for a fragment's poses with the learned potential PET-MAD (66 atoms): 168 s on 16 vCPUs (AMD EPYC).", "a search for a step's saddles with the learned potential PET-MAD, 2 runs (66 to 76 atoms): 985 to 1,552 s each on 16 vCPUs (AMD EPYC, Intel Xeon).", "a search for a fragment's poses among spectators with the learned potential PET-MAD (76 atoms): 298 s on 16 vCPUs (AMD EPYC).", "rev-vdW-DF2 search for a saddle and its ends in our DFT code, with the learned potential PET-MAD choosing the steps (76 atoms): 536 s on 16 vCPUs (Intel Xeon).", "r²SCAN+rVV10 single point on a slab in our DFT code, with a search for lower electronic states, 2 runs (74 to 76 atoms): 82 to 207 s each on 16 vCPUs (AMD EPYC, Intel Xeon).", "optB88-vdW single point on a slab in our DFT code, with a search for lower electronic states, 2 runs (74 to 76 atoms): 36 to 40 s each on 16 vCPUs (AMD EPYC, Intel Xeon).", "RPBE single point on a slab in our DFT code, with a search for lower electronic states, 2 runs (74 to 76 atoms): 22 to 25 s each on 16 vCPUs (AMD EPYC, Intel Xeon).", "rev-vdW-DF2 force constants of an adsorbate by finite differences in our DFT code (76 atoms): 86 s on 16 vCPUs (AMD EPYC)."]}